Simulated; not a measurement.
{"formula": "CoNiP", "space_group": "F-43m", "property": "plasma frequency and Fermi velocity", "method": {"name": "r²SCAN", "program": "The DFT code and BoltzTraP2 26.3.1", "known_error": "In our tests on 28 metals, its plasma frequencies missed the measured ones by 13% in the median and were mostly too high, most of all in the magnets Fe and FeSn, at 1.7 and 2.6 times the measured."}, "notes": ["BoltzTraP2 interpolated the bands from 655 irreducible k-points. The sums over the Fermi surface are at 300 K, without spin–orbit coupling, averaged over magnetic domains. The plasma frequency is Drude's, unscreened. All electrons are taken to have one mean free path λ, which isn't calculated. Correlations that make electrons heavier are left out.", "These are the figures of the magnetic order that is given, and can change much with that order.", "The remaining notes are on the crystal's structure and ground state.", "r²SCAN can give a metal moments that are too large, or that the real one lacks, and can choose the wrong order."], "values": {"plasma_frequency_eV": 4.74, "rms_fermi_velocity_1e5_m_per_s": 4.9, "resistivity_times_mean_free_path_1e-16_ohm_m2": 11.7}, "structure": {"cell": {"a": 5.162}, "sites": [["Co", "4a", 0, 0, 0], ["Ni", "4b", 0.5, 0.5, 0.5], ["P", "4c", 0.25, 0.25, 0.25]], "relaxed_in": "r²SCAN", "starting_structure": "a calculated one from the Alexandria database"}, "ground_state": {"method": "r²SCAN", "program": "dft", "energy_above_hull_meV_per_atom": 0, "magnetic_order": "antiferromagnetic"}, "notes_on_the_results": {"notes": ["On their own k-mesh, these sums have 0.41 states per eV and atom at the Fermi level."]}, "run_times": {"this_property": ["r²SCAN single point with band energies, 5 runs (6 atoms, 2,916 k-points, spin-polarised): from 22 s (bands at 320 k-points) to 33 s (bands at 655 k-points) on 16 vCPUs, summing to 2.1 min.", "BoltzTraP2, band interpolation and Boltzmann transport, 3 runs (6 atoms, 14 bands): from 11 s (105 irreducible k-points) to 22 s (655 irreducible k-points) on 4 vCPUs (Intel Xeon), summing to 46 s.", "Together these used 36 vCPU-minutes."]}}